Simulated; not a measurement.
{"formula": "Ca2AuZn3", "space_group": "Fmmm", "property": "optical response and colour of a metal", "method": {"name": "r²SCAN", "program": "dft", "known_error": "In our tests on 21 metals, its reflectance near 633 nm missed the measured one by 4 percentage points in the median, but by 19 to 28 in copper, TiN and AuAl₂, and in an earlier test by 38 in VN."}, "notes": ["The spectrum is that of independent particles, without local fields or spin–orbit coupling. The free electrons' damping isn't calculated, but taken as 0.1 eV. The transitions between bands are smeared by 0.1 eV, and their lifetimes, which would smooth peaks and dips, are left out.", "A reflectance is a flat surface's at normal incidence, and the colour is that of its mirror reflection in daylight. They and ε are means over polarisations. The film is free-standing and has that mean ε, and the sunlight is AM1.5G. The sphere is far smaller than the wavelength, and a value for a range is a mean over photon energy. The dip is the lowest clear local minimum from 390 to 750 nm, and its place is only rough.", "The lowest plasmon is taken as the first energy at which ε₁ rises through zero with an ε₂ under 2, or under 5 if that zero is sharp. The strongest peak of energy loss can lie far higher. Over 8 eV ε₁ often grazes zero, so the plasmon can be many eV wide, and another zero could have counted. Its energy hasn't been tested against measurement."], "caution": "The crystal's structure or ground state is in some doubt; see the notes after the results.", "structure": {"cell": {"a": 7.581, "b": 8.931, "c": 15.387}, "sites": [["Ca", "8f", 0.25, 0.25, 0.25], ["Ca", "8g", 0.2445, 0, 0], ["Au", "8i", 0, 0, 0.1667], ["Zn", "8i", 0, 0, 0.3358], ["Zn", "16m", 0, 0.2463, 0.4177]], "relaxed_in": "r²SCAN", "starting_structure": "a calculated one from the Alexandria database"}, "values": {"unscreened_plasma_energy_of_free_electrons_eV": 5.31, "least_unscreened_plasma_energy_over_polarisations_eV": 5.05, "polarisation_of_plasmon_and_onset": "none, as they are those of the mean ε", "lowest_plasmon_eV": 11.07, "interband_onset_eV": null, "reflectance_percent": {"450 nm": 65, "550 nm": 64, "633 nm": 72, "650 nm": 76}, "permittivity_at_633_nm": {"ε1": -14, "ε2": 8.3}, "dip_in_reflectance": {"wavelength_nm": 590, "reflectance_percent": 63}, "interband_ε2": {"0.5 eV": 66, "0.75 eV": 22, "1 eV": 13, "1.25 eV": 19, "1.5 eV": 16, "2 eV": 7.5, "3 eV": 5.6, "5 eV": 5.8}, "plasmonic_quality_−ε1/ε2_at_633_nm": 1.7, "colour_CIELAB": {"L*": 84, "a*": 2, "b*": 0, "C*": 2}, "sunlight_absorbed_by_an_opaque_piece_percent": 23, "daylight_through_a_10_nm_film_percent": 44, "width_of_hyperbolic_range_eV": 0.0, "absorption_of_a_small_sphere_in_water_um2_per_um3": {"400 to 700 nm": 26, "700 to 1350 nm": 3.9}, "mean_interband_ε2_from_800_to_2500_nm": 23}, "ground_state": {"method": "r²SCAN", "program": "dft", "energy_above_hull_meV_per_atom": 31, "magnetic_order": "none"}, "notes_on_the_results": {"notes": ["The free electrons' plasma energy is 5.31 eV (5.0 along a, 5.3 along b and 5.5 along c). The mean ε₁ first rises through zero at 3.99 eV, but with an ε₂ of 2.4 that is too damped to count as a plasmon. With such a loss a zero counts only if its width is under a fifth of its energy, and this one's width is 0.80 eV. The lowest zero that is sharp, or has little loss, is the plasmon at 11.07 eV. By axis, the lowest plasmons are: none under 8 eV (a zero at 2.09 eV is too damped) along a, 3.87 eV along b and 3.96 eV along c.", "Up to 8 eV, the mean ε₂ of the transitions between bands has local peaks of 19 at 1.3 eV and 5.8 at 5.0 eV. It is already over 1 at 0.3 eV, the lowest energy that is looked at, so no onset is given. A clear window, in which it stays under 1 just above the plasmon, is looked for only where the plasmon lies under 5 eV.", "At 633 nm, by axis, ε is −2.3 + 2.0i along a, −19 + 11i along b and −20 + 12i along c. Depending on the polarisation, it reflects 54% along a, 81% along b and 81% along c, a contrast of 27 points.", "Between 0.5 and 5 eV, a small sphere of it in water absorbs with its most prominent peak at 3.44 eV, where its cross-section for each volume is 179 μm² per μm³ and ε is −3.5 + 1.5i for the polarisation that absorbs most. The sphere's plasmon needs ε₁ near −3.5 and a small ε₂.", "From 2.09 eV to 3.01 eV, ε₁ is negative for one polarisation and positive for another, and that is the widest of several such stretches. But to count as hyperbolic it has to be larger in size than ε₂ in both, and no such range is 0.05 eV wide. Within that stretch it comes nearest at 2.84 eV, where ε is 3.4 + 8.3i along a, −7.5 + 2.7i along b and −7.8 + 2.8i along c.", "The remaining notes are on the crystal's structure and ground state.", "Another structure of this formula, one from OQMD in space group Cm, lies 21 meV per atom below the crystal."]}, "run_times": {"this_property": ["r²SCAN single point with independent-particle optics (12 atoms, 256 k-points, 170 bands, k·p interpolation between the k-points): 3.1 min on 4 vCPUs (Intel Xeon)."]}}